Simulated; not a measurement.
{"what": "The least recoil energy that knocks H₃O off a surface, as in sputtering and in the ion step of plasma atomic layer etching", "surface": "bare amorphous HfO₂, then modified (added HBr: 12 in the cell, or 10.0 per nm²)", "kick": "It's given to the group H₃O, led by its O, along the outward normal. All its atoms get the same velocity, whereas a real collision usually hits one. Of a recoil of the O alone, only 84% would be the motion of the group as a whole, so its threshold could be quite different.", "series": "Other records change the material, its ending, the modifier, its coverage, the kicked atoms or the angle.", "method": "Born–Oppenheimer molecular dynamics in plane-wave PAW DFT, with r²SCAN in VASP, a cutoff of 400 eV and no dipole correction. It has Γ alone, Gaussian smearing of 0.08 eV, whose free energy it follows, and the PAW files Br, H, Hf_pv and O.", "search": "The kicked atoms are given one common velocity, and the rest start still, at 0 K. Velocity Verlet moves them on VASP's forces, with no thermostat and a time step that keeps each move under about 0.1 Å. As bonds stretch, the electrons are solved again from spin-polarised starts, and a lower state is taken. A trial near the threshold then goes back to about where that state became the lower. The energy that it still gains is added to the outward motion of the kicked atoms and their ligands. A trial ends once the leading atom has turned back, or has come clear, with whatever it carries, by 2.5 Å more than the covalent radii's sum and at least 4 Å, or by 0.8 Å less once it's over the whole slab and pulled by under 0.2 eV/Å. One that does neither in 1.6 ps or 700 steps, or that nears the slab's next image, counts as not leaving. One that is clear counts as leaving if it has energy to spare. That is its kinetic energy along the normal, less the binding that remains and the numerical drift of the total energy, of which a hot molecule, or one with atoms that weren't kicked, is charged only its rise's share. The binding comes from the slab and the fragment calculated apart, each neutral and as it stands. Kicks are tried until one that takes it off and one that doesn't lie within 6%. That assumes that a stronger kick never does less, which can fail where the atom runs into others or can take them with it. Where that seemed likely, a weaker kick was tried too.", "limits": "This is one site and one direction, and counts only the first flight. What leaves is taken to be neutral, and the electrons stay in their lowest state that was found. Their total spin is free to change, which a real flight may be too quick for, and would then cost more. There are no vibrations, which would spread the threshold, and no spin–orbit coupling, which would lower it for a heavy open-shell atom. It isn't the ion energy at which sputtering begins, since an ion passes on only part of its energy, and that has to be turned outwards.", "check_against_measurements": "Three thresholds in r²SCAN were checked against electron-beam damage. A threshold's largest part is the energy to free an atom, which was checked by 24 elements' cohesive energies, without zero-point or spin–orbit terms. In r²SCAN those are a mean of 0.36 eV (6%) off, and the differences between elements 0.51 eV (25%), of which 94% have the right sign. The three thresholds meet the marks that were set beforehand, and those differences miss theirs, of 20%. Neither check has a surface of this sort, so it's unchecked.", "slab": "Hf₂₈Br₁₂H₁₈O₅₉, over 119 Å². The slab was cut from a glass that the learned potential PET-MAD-S 1.6 quenched from the melt, and that r²SCAN+rVV10 relaxed to zero stress. Its lower part is held, and carries three split water molecules. That potential placed the water, and annealed the slab, and r²SCAN+rVV10 then chose among several forms. Of the surface before its modification: This is one patch of 1.2 nm² of one glass, whose sites differ from each other and from other patches'. The modified layer is the lowest, in r²SCAN+rVV10 in our DFT code, of those that learned potentials proposed after 11,274 trial structures. A plasma leaves a layer that is less ordered, and often thicker. Its lattice is r²SCAN+rVV10's, from our DFT code. Its free atoms were relaxed in r²SCAN in VASP, to a largest force of 0.03 eV/Å.", "threshold_in_r²SCAN": {"eV": 6.0, "between_eV": [5.757, 6.074], "found": "where the spare energy vanishes, by interpolation", "the_O_leaves_just_above_it_as": "H₃O", "ratio_to_the_frozen_removal_energy": 1.1}, "the_kicked_atoms": {"about": "In r²SCAN, before the kick. Bonds are judged by distance, up to 1.25 times the covalent radii's sum, but none is counted between a compound's cations, and only one for an H on a non-metal. Bader's charges scatter by about 0.1 e between like atoms.", "kicked_mass_Da": 19.0, "depth_of_the_O_under_the_highest_atom_Å": 1.36, "bonds_to_the_rest_Å": "none", "bonds_within_the_group_Å": {"O–H": [1.0, 1.02, 1.02]}, "nearest_contact": "H–Br, at 2.06 Å. With no bond by that rule, it may still be held by its charge or by hydrogen bonds.", "in_the_way": "Going straight, a kicked H would pass 1.84 Å from Br 93. They're 2.07 Å apart at rest, and their covalent radii sum to 1.51.", "Bader_charges_e": {"the_kicked_O": -1.38, "the_whole_group": 0.7}, "the_slab's_gap_on_these_k_points_eV": 3.58}, "frozen_removal_energy": {"about": "The energy to take the kicked atoms far away with every atom frozen, theirs and the slab's, as single points on the r²SCAN structure. The slab and the free atoms are each neutral, and each the lowest that a few starting spins led to. The other methods start from r²SCAN's electronic states, and only rVV10 has long-range dispersion. Nothing relaxes, so it's more than a desorption energy.", "eV": {"r²SCAN": 5.46, "r²SCAN+rVV10": 5.59, "PBEsol": 5.28, "RPBE": 4.71, "HSE06": 5.77}, "the_methods": "agree that it costs energy", "spread_eV": 1.06, "spread_%_of_r²SCAN's": 19.5, "moments_in_r²SCAN_μB": {"free H₃O": 1, "the slab that is left": 1.0}}, "trials_in_r²SCAN": [{"kick_eV": 2.878, "outcome": "the O turned back", "after_fs": 153, "steps_calculated": 113, "highest_rise_of_the_group's_centre_Å": 4.0, "drift_of_the_total_energy_%_of_the_kick": 4.8}, {"kick_eV": 5.757, "outcome": "H₃O comes clear, but would fall back", "after_fs": 82, "steps_calculated": 84, "highest_rise_of_the_group's_centre_Å": 5.14, "kinetic_energy_along_the_normal_eV": 2.17, "binding_that_remains_eV": 2.32, "spare_eV": -0.28, "drift_of_the_total_energy_%_of_the_kick": 2.3}, {"kick_eV": 6.074, "outcome": "H₃O leaves", "after_fs": 78, "steps_calculated": 83, "highest_rise_of_the_group's_centre_Å": 5.1, "kinetic_energy_along_the_normal_eV": 2.52, "binding_that_remains_eV": 2.29, "spare_eV": 0.09, "drift_of_the_total_energy_%_of_the_kick": 2.4}, {"kick_eV": 6.408, "outcome": "H₃O leaves", "after_fs": 75, "steps_calculated": 83, "highest_rise_of_the_group's_centre_Å": 5.11, "kinetic_energy_along_the_normal_eV": 2.84, "binding_that_remains_eV": 2.28, "spare_eV": 0.42, "drift_of_the_total_energy_%_of_the_kick": 2.3}, {"kick_eV": 7.945, "outcome": "H₃O leaves", "after_fs": 65, "steps_calculated": 81, "highest_rise_of_the_group's_centre_Å": 5.1, "kinetic_energy_along_the_normal_eV": 4.36, "binding_that_remains_eV": 2.25, "spare_eV": 1.96, "drift_of_the_total_energy_%_of_the_kick": 1.8}], "the_slowest_flight_that_left": {"about": "In r²SCAN, after the kick of 6.074 eV. The rise, the kinetic energy and the pull are along the normal, for the centre of mass of the kicked atoms with any ligands that hung on them, less any that have broken away. Their moment is that within the PAW spheres, which hold only part of it.", "columns": ["fs", "rise_Å", "kinetic_energy_eV", "the_cell's_potential_energy_eV", "pull_back_eV_per_Å", "moment_μB"], "rows": [[6.65, 0.52, 5.89, 0.22, 0.6, 0.0], [13.52, 1.04, 5.53, 0.54, 0.7, 0.0], [20.25, 1.54, 5.23, 0.75, 0.55, 0.0], [26.98, 2.02, 4.95, 0.92, 0.65, 0.0], [34.29, 2.53, 4.57, 1.18, 0.86, 0.0], [41.39, 3.0, 4.14, 1.55, 0.86, 0.0], [49.96, 3.54, 3.65, 2.11, 0.86, 0.0], [58.13, 4.02, 3.25, 2.62, 0.79, 0.0], [67.2, 4.53, 2.88, 3.09, 0.68, 0.0], [76.55, 5.02, 2.56, 3.46, 0.64, 0.0]], "hardest_pull_eV_per_Å": 0.98, "at_a_rise_of_Å": 2.73, "as_H₃O_comes_clear": {"angle_from_the_normal_deg": 9, "kinetic_energy_of_its_sideways_motion_eV": 0.07, "kinetic_energy_of_its_rotation_and_vibration_eV": 0.03, "kinetic_energy_of_the_slab_eV": 0.09, "largest_move_of_an_atom_of_the_slab_Å": 0.15}}, "tests_of_the_method": {"The frozen removal energy in r²SCAN on a shifted 2×2 mesh": {"eV": 5.47, "difference_eV": 0.01, "difference_%": 0.1}, "The whole search in PBEsol, on the slab relaxed in it at the same lattice": {"eV": 5.85, "difference_eV": -0.15, "difference_%": -2.6, "between_eV": [5.828, 6.149]}, "The whole search in RPBE, on the slab relaxed in it at the same lattice": {"eV": 5.16, "difference_eV": -0.84, "difference_%": -14.0, "between_eV": [4.971, 5.244]}}, "structure": {"about": "In Å, with atoms counted from 0.", "cell": [[11.045, 0.0, 0.0], [-0.301, 10.819, 0.0], [0.0, 0.0, 29.4]], "symbols": ["O", "O", "O", "Hf", "Hf", "O", "O", "O", "Hf", "O", "Hf", "Hf", "O", "O", "O", "O", "O", "Hf", "O", "Hf", "Hf", "O", "O", "O", "O", "O", "O", "Hf", "O", "O", "Hf", "O", "Hf", "Hf", "O", "Hf", "O", "O", "O", "Hf", "O", "H", "H", "O", "H", "H", "O", "H", "H", "Hf", "O", "O", "O", "O", "Hf", "Hf", "O", "O", "Hf", "O", "O", "Hf", "O", "O", "O", "Hf", "O", "Hf", "O", "Hf", "O", "O", "Hf", "O", "Hf", "Hf", "O", "Hf", "O", "O", "O", "Br", "H", "H", "H", "Br", "H", "Br", "H", "H", "Br", "H", "H", "Br", "Br", "O", "O", "O", "O", "O", "O", "Hf", "O", "O", "O", "O", "Hf", "H", "H", "H", "H", "Br", "Br", "Br", "Br", "Br", "Br"], "positions": [[4.261, 1.958, 4.916], [9.528, 8.735, 4.066], [10.165, 4.413, 4.75], [1.026, 4.792, 4.981], [-0.088, 9.996, 4.558], [4.146, 7.474, 2.655], [6.901, 8.256, 4.61], [1.971, 3.436, 3.627], [3.057, 7.979, 4.209], [5.046, 4.194, 6.951], [2.333, 1.742, 4.914], [5.618, 2.347, 6.356], [9.872, 0.572, 5.287], [7.57, 2.533, 5.751], [1.544, 9.102, 3.87], [0.983, 5.385, 6.872], [2.018, 6.307, 4.3], [8.725, 8.243, 5.782], [9.403, 6.454, 6.39], [8.717, 4.309, 6.109], [5.617, 9.168, 6.042], [10.53, 9.066, 6.431], [4.279, 2.08, 8.061], [5.564, 0.263, 6.567], [1.72, 0.124, 5.932], [3.958, 7.954, 6.117], [6.887, 7.56, 6.973], [8.797, 1.012, 6.78], [7.66, 9.826, 6.836], [9.74, 2.813, 7.216], [-0.152, 6.857, 7.828], [7.726, 4.499, 7.956], [0.732, 10.249, 7.7], [0.517, 3.438, 7.92], [1.548, 3.061, 6.13], [6.206, 5.764, 7.69], [1.466, 8.172, 7.661], [6.846, 1.814, 8.203], [5.192, 9.052, 8.168], [3.387, 7.977, 8.179], [6.962, 5.309, 5.578], [6.879, 6.044, 4.958], [6.892, 8.544, 3.691], [1.034, 0.885, 3.479], [0.503, 1.544, 3.021], [2.618, 3.776, 3.006], [4.565, 9.685, 4.312], [4.377, 10.627, 4.22], [3.936, 6.808, 2.0], [4.107, 3.94, 8.859], [9.382, 8.082, 8.708], [9.932, 0.175, 8.254], [10.386, 5.094, 8.706], [2.781, 10.185, 8.529], [5.141, 0.312, 8.644], [7.335, 8.802, 8.764], [0.976, 1.451, 8.32], [3.92, 3.047, 10.701], [7.461, 3.028, 9.607], [0.009, 3.113, 10.075], [0.345, 6.987, 10.096], [4.759, 1.637, 12.029], [0.356, 9.872, 9.721], [4.241, 0.41, 10.5], [6.512, 10.521, 9.628], [10.734, 1.065, 9.935], [8.489, 4.386, 10.72], [10.413, 5.119, 10.678], [8.808, 1.605, 10.278], [2.23, 10.192, 10.6], [2.168, 3.941, 9.081], [6.471, 2.056, 11.11], [9.976, 8.501, 10.663], [5.353, 2.119, 14.047], [7.52, 10.991, 11.357], [8.782, -0.647, 15.776], [1.525, 1.134, 10.999], [1.941, 3.135, 11.122], [3.023, 2.631, 12.855], [-0.188, 14.117, 16.131], [0.671, 8.634, 12.004], [14.197, 2.821, 16.218], [0.808, 13.911, 16.213], [10.131, 10.772, 12.508], [-0.394, 14.223, 15.157], [11.234, -0.378, 14.807], [2.652, 2.437, 13.732], [-0.219, 3.467, 13.022], [6.247, 1.83, 14.355], [0.598, 8.957, 12.929], [9.315, -2.543, 17.267], [4.726, 2.2, 14.807], [-0.762, 13.376, 16.533], [9.294, 1.247, 17.486], [8.357, 1.427, 13.941], [4.191, 6.147, 8.419], [5.973, 4.516, 9.75], [6.801, 6.966, 9.464], [8.078, 9.116, 10.657], [2.822, 8.209, 10.228], [4.423, 5.428, 15.244], [7.214, 5.861, 11.065], [9.74, 10.611, 11.62], [6.097, -0.04, 12.424], [1.419, 5.127, 11.348], [9.119, 6.685, 11.262], [1.948, 6.998, 11.562], [5.219, 5.307, 14.644], [5.988, -0.637, 13.177], [3.684, 5.916, 14.771], [4.036, 4.53, 15.582], [12.801, 6.743, 14.179], [3.298, -0.589, 13.198], [7.15, 5.08, 13.589], [4.545, 6.433, 12.006], [8.343, -2.151, 13.656], [6.279, -0.561, 16.198]], "held_atoms": [0, 1, 2, 3, 4, 5, 6, 7, 8, 9, 10, 11, 12, 13, 14, 15, 16, 17, 18, 19, 20, 21, 22, 23, 24, 25, 26, 27, 28, 29, 30, 31, 32, 33, 34, 35, 36, 37, 38, 39, 40, 41, 42, 43, 44, 45, 46, 47, 48], "kicked_atoms": [79, 82, 84, 92], "direction_of_the_kick": [0, 0, 1], "moves_of_over_0.2_Å_by_the_end_of_the_trial_at_6.074_eV": {"O 79": [0.52, -0.04, 5.07], "H 82": [0.19, 0.57, 4.4], "H 84": [0.83, -0.07, 7.0], "H 92": [0.16, 0.62, 4.31]}}, "notes_on_the_results": {"doubts": ["The H₃O is an ion on the surface, by its Bader charge, and what leaves is taken to be neutral. Unless a proton moves, much of the threshold is the cost of moving an electron."]}, "run_times": ["r²SCAN relaxation in VASP (117 atoms): 1,000 s on 32 vCPUs (AMD EPYC).", "single point in VASP (r²SCAN), 8 runs (113 to 117 atoms): 136 to 1,226 s each on 32 vCPUs (AMD EPYC, Intel Xeon).", "single points of a free atom or molecule in VASP, in several spin states (r²SCAN), 5 runs (4 atoms): 46 to 179 s each on 16 vCPUs (AMD EPYC, Intel Xeon).", "a leg of a r²SCAN trajectory in VASP, 6 runs (117 atoms): 313 to 4,577 s each on 32 vCPUs (AMD EPYC, Intel Xeon).", "PBEsol relaxation in VASP (117 atoms): 357 s on 32 vCPUs (Intel Xeon).", "a leg of a PBEsol trajectory in VASP, 2 runs (117 atoms): 957 to 1,663 s each on 32 vCPUs (AMD EPYC).", "single point in VASP (PBEsol), 2 runs (113 atoms): 190 to 290 s each on 32 vCPUs (AMD EPYC).", "single points of a free atom or molecule in VASP, in several spin states (PBEsol), 2 runs (4 atoms): 41 to 43 s each on 16 vCPUs (AMD EPYC, Intel Xeon).", "RPBE relaxation in VASP (117 atoms): 775 s on 32 vCPUs (AMD EPYC).", "a leg of a RPBE trajectory in VASP, 3 runs (117 atoms): 1,023 to 1,817 s each on 32 vCPUs (AMD EPYC, Intel Xeon).", "single point in VASP (RPBE), 3 runs (113 atoms): 238 to 373 s each on 32 vCPUs (Intel Xeon).", "single points of a free atom or molecule in VASP, in several spin states (RPBE), 3 runs (4 atoms): 48 to 78 s each on 16 vCPUs (AMD EPYC, Intel Xeon).", "single points in VASP (r²SCAN, r²SCAN+rVV10, PBEsol, RPBE), 2 runs (113 to 117 atoms): 256 to 798 s each on 32 vCPUs (AMD EPYC, Intel Xeon).", "single points of a free atom or molecule in VASP, in several spin states (r²SCAN, r²SCAN+rVV10, PBEsol, RPBE) (4 atoms): 76 s on 16 vCPUs (Intel Xeon).", "r²SCAN single point in VASP, with Bader's charges by critic2 (117 atoms): 142 s on 32 vCPUs (Intel Xeon).", "single points in VASP (r²SCAN, HSE06), 2 runs (113 to 117 atoms): 961 to 3,901 s each on 32 vCPUs (AMD EPYC, Intel Xeon).", "single points of a free atom or molecule in VASP, in several spin states (r²SCAN, HSE06) (4 atoms): 60 s on 16 vCPUs (Intel Xeon)."]}